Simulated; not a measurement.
{"formula": "C14H12Br2N2Pb", "space_group": "C2/c", "property": "surface energy and band edges", "of": {"face": "(2 0 -1)", "termination": "H, with H at 0.16 Å and HBr at 0.57 Å beneath it as cut"}, "method": {"name": "r²SCAN+rVV10 on a slab", "program": "dft"}, "notes": ["The cut breaks 1.8 Pb–Br (2.98 Å) bonds per nm², for the two new faces together.", "The slab is bare and stoichiometric. A learned potential (PET-OMat) chose its cut and starting positions, from which r²SCAN+rVV10 relaxed it.", "The values leave out spin–orbit coupling.", "The remaining notes are on the crystal's structure and ground state.", "Without spin–orbit coupling, the gap in r²SCAN+rVV10 of a halide of Tl or Pb is typically about 10% too narrow."], "caution": "Some of these results are doubtful; see the notes after them.", "structure": {"cell": {"a": 18.431, "b": 11.809, "c": 7.31, "beta": 111.96}, "sites": [["N", "8f", 0.0743, 0.2886, 0.3972], ["H", "8f", 0.0653, 0.3234, 0.8829], ["H", "8f", 0.1588, 0.137, 0.7072], ["H", "8f", 0.178, 0.4288, 0.1065], ["H", "8f", 0.1772, 0.12, 0.4886], ["H", "8f", 0.2426, 0.3864, 0.7334], ["H", "8f", 0.2464, 0.191, 0.694], ["Pb", "4e", 0, 0.1024, 0.25], ["C", "8f", 0.036, 0.4024, 0.8228], ["C", "8f", 0.0383, 0.3883, 0.3268], ["C", "8f", 0.0743, 0.4937, 0.3995], ["C", "8f", 0.1455, 0.2887, 0.5381], ["C", "8f", 0.1492, 0.4916, 0.5489], ["C", "8f", 0.1842, 0.1779, 0.6105], ["C", "8f", 0.1846, 0.3901, 0.6186], ["Br", "8f", 0.0997, 0.106, 0.009]], "relaxed_in": "r²SCAN+rVV10", "starting_structure": "a measured one from the Crystallography Open Database", "slab": {"atoms": 124, "thickness_A": 13.3, "surface_cell": {"a": 11.08, "b": 11.08, "gamma": 115.6}}}, "values": {"surface_energy_J_per_m2": null, "ionisation_energy_eV": null, "electron_affinity_eV": null}, "ground_state": {"method": "r²SCAN+rVV10", "program": "dft", "energy_above_hull_meV_per_atom": 142, "magnetic_order": "none"}, "notes_on_the_results": {"notes": ["More than 3.5 Å below the face, neighbouring atoms move 1.3 Å against each other as the slab relaxes, so it may no longer be a piece of this crystal. So its figures are unreliable, and none is given as a value."], "on_the_method": {"known_error": "None applies, since it gives no value."}}, "run_times": {"this_property": ["The learned potential PET-OMat, first guess at the structure, which DFT may not use (62 atoms): 24 s on 4 vCPUs (Intel Xeon).", "The learned potential PET-OMat, screening and relaxations of candidate slabs, 4 runs: from 5.5 min (at most 128 atoms, 1 face) to 28 min (at most 200 atoms, 7 faces) on 16 vCPUs, summing to 59 min.", "r²SCAN+rVV10 relaxation in a fixed cell, 5 runs (cell with vacuum): from 66 s (124 atoms, 6 k-points, 11 steps) to 3.0 min (186 atoms, 4 k-points, 16 steps) on 16 vCPUs (AMD EPYC), summing to 9.8 min.", "r²SCAN+rVV10 single point, 9 runs: from 6 s (62 atoms, 18 k-points) to 31 s (186 atoms, 4 k-points, cell with vacuum) on 16 vCPUs, summing to 2.9 min.", "r²SCAN+rVV10 single point with band energies, 3 runs: from 7 s (62 atoms, 12 k-points, bands at 1 k-point) to 84 s (186 atoms, 4 k-points, bands at 14 k-points, cell with vacuum) on 16 vCPUs (AMD EPYC), summing to 99 s.", "HSE06 single point (62 atoms, 12 k-points): 19 s on 32 vCPUs (AMD EPYC).", "HSE06 single point (124 atoms, 4 k-points, cell with vacuum): 2.8 min on 16 vCPUs (AMD EPYC).", "Together these used 21 vCPU-hours.", "These runs were for 4 cuts of its faces together."]}}